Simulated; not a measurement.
{"formula": "GaAlSe3", "space_group": "Cc", "property": "lattice thermal conductivity", "of": {"temperature_K": 600}, "method": {"name": "the phonons' Boltzmann equation with three-phonon, four-phonon and isotope scattering, and wave-like tunnelling between branches, on forces from r²SCAN+rVV10", "program": "The DFT code, phono3py 4.13 and FourPhonon 1.3, with our own scripts for the force constants", "known_error": "In our test of r²SCAN near 300 K on 44 crystals that are bonded in three dimensions, it lay typically 13% above single crystals' measured values and 50% above polycrystals', and one in ten was off by a factor of 2."}, "notes": ["Ga and Al are ordered here on sites with like surroundings, over which a real sample may mix them at random. The conductivity is the ordered model's. Scattering by disorder is left out, so the disordered alloy's may be several times lower, above all where it mixes unlike masses.", "The conductivity is a mean over directions, for the perfect lattice as it is at 0 K, whether or not that survives to this temperature.", "The force constants were fitted to the forces in 142 randomly displaced supercells, with Born charges found by perturbation theory with r²SCAN.", "The strongest bonds set the cubic forces' share, which says little of a loosely held atom.", "The carriers' medians are weighted by the heat that each mode carries, and that of the free path needn't be the product of the other two. These medians follow whichever modes still carry the heat, so more scattering can raise them.", "Branches are counted from the lowest at each wavevector.", "The phonons' mesh has 810 wavevectors, and a listed mode's share of the heat is that of all its equivalent wavevectors together. The modes nearest Γ also stand for the longer waves that the mesh misses, so their shares, and those of the lowest frequencies, depend on the mesh.", "Tunnelling between branches is in the conductivity, and is left out of the shares of the heat and of the medians.", "An element's sites are numbered in the order in which the structure lists them.", "Wavevectors q are in the reciprocal axes of the conventional cell. After ≡ comes the shortest equivalent one.", "The remaining notes are on the crystal's structure and ground state.", "The gap in r²SCAN+rVV10 is typically 20 to 30% too narrow, by our tests."], "structure": {"cell": {"a": 6.671, "b": 11.716, "c": 6.65, "beta": 108.49}, "sites": [["Ga", "4a", 0, 0.2474, 0], ["Al", "4a", 0.0306, 0.4149, 0.5039], ["Se", "4a", 0.3705, 0.0779, 0.6206], ["Se", "4a", 0.3886, 0.2572, 0.1124], ["Se", "4a", 0.3965, 0.4163, 0.6419]], "relaxed_in": "r²SCAN+rVV10", "starting_structure": "a calculated one, made by putting other elements into a structure from the Materials Project or the Crystallography Open Database and relaxing it with the learned potential PET-OMat"}, "values": {"conductivity_W_per_m_K": 2.9, "conductivity_by_axis_W_per_m_K": {"a": 3.0, "b": 2.4, "c": 3.4}, "principal_conductivities_W_per_m_K": [2.4, 2.9, 3.5], "isotopically_pure_conductivity_W_per_m_K": 2.9, "conductivity_in_100_nm_grains_W_per_m_K": 1.9, "conductivity_by_axis_within_one_100_nm_grain_W_per_m_K": {"a": 2.0, "b": 1.6, "c": 2.3}, "frequency_below_which_heat_is_carried_in_100_nm_grains_cm-1": {"50%": 45, "90%": 97}, "percent_of_heat_by_the_lowest_three_branches_in_100_nm_grains": 78, "lattice_thermal_diffusivity_mm2_per_s": 1.8, "isochoric_heat_capacity_MJ_per_m3_K": 1.64, "heat_carriers": {"median_free_path_nm": 42, "median_speed_km_per_s": 2.2, "median_lifetime_ps": 18, "percent_of_heat_capacity_that_carries_half_the_heat": 0.93}, "frequency_below_which_heat_is_carried_cm-1": {"50%": 38, "90%": 83}, "percent_of_heat_by_frequency_cm-1": {"0 to 20": 14, "20 to 40": 40, "40 to 60": 29, "60 to 80": 7, "80 to 100": 4, "100 to 120": 2, "over 120": 4}, "percent_of_heat_by_branch": {"1": 36, "2": 27, "3": 22, "4": 2, "5": 1, "6": 1, "7 to 30": 11}, "modes_that_carry_the_most_heat": [{"branch": 1, "at": "q = (0, 1/5, 1/9)", "equivalent_wavevectors": 4, "frequency_cm-1": 17, "speed_km_per_s": 2.6, "lifetime_ps": 66, "percent_of_heat": 2.1}, {"branch": 3, "at": "q = (0, 1/5, 1/9)", "equivalent_wavevectors": 4, "frequency_cm-1": 33, "speed_km_per_s": 3.9, "lifetime_ps": 27, "percent_of_heat": 1.9}, {"branch": 3, "at": "q = (0, 1/5, 0)", "equivalent_wavevectors": 2, "frequency_cm-1": 22, "speed_km_per_s": 3.6, "lifetime_ps": 51, "percent_of_heat": 1.8}, {"branch": 3, "at": "q = (0, 0, 1/9)", "equivalent_wavevectors": 2, "frequency_cm-1": 28, "speed_km_per_s": 4.6, "lifetime_ps": 30, "percent_of_heat": 1.7}, {"branch": 1, "at": "q = (1/9, 1/5, 0)", "equivalent_wavevectors": 4, "frequency_cm-1": 17, "speed_km_per_s": 2.7, "lifetime_ps": 51, "percent_of_heat": 1.7}, {"branch": 3, "at": "q = (1/9, 1/5, 0)", "equivalent_wavevectors": 4, "frequency_cm-1": 31, "speed_km_per_s": 3.7, "lifetime_ps": 26, "percent_of_heat": 1.6}, {"branch": 3, "at": "q = (1/9, 0, −1/9)", "equivalent_wavevectors": 2, "frequency_cm-1": 25, "speed_km_per_s": 3.8, "lifetime_ps": 41, "percent_of_heat": 1.6}, {"branch": 3, "at": "q = (1/9, 0, 0)", "equivalent_wavevectors": 2, "frequency_cm-1": 26, "speed_km_per_s": 4.2, "lifetime_ps": 32, "percent_of_heat": 1.5}], "heat_capacity_weighted_anharmonic_linewidth_percent_of_frequency": 2.2, "cubic_forces_at_classical_thermal_displacements_percent_of_harmonic": 25, "four_phonon_percent_of_heat_carrying_phonons_scattering": 14, "tunnelling_percent_of_conductivity": 4}, "ground_state": {"method": "r²SCAN+rVV10", "program": "dft", "energy_above_hull_meV_per_atom": 5, "magnetic_order": "none"}, "notes_on_the_results": {"notes": ["The direction of the lowest principal value lies along b.", "The conductivity would be 19% higher without four-phonon scattering, and unchanged in the relaxation-time approximation.", "Our own correction for the longest sound waves, which phono3py's mesh samples poorly, gives 12% of the conductivity.", "The grains' walls are taken to scatter every phonon. The conductivity in grains includes 0.12 W/(m K) of tunnelling, which was calculated again with the walls' scattering added to the modes' widths. The values by axis within one grain include tunnelling.", "Tunnelling isn't calculated again for the mean values without four-phonon scattering and with one isotope of each element, but is held at 0.12 W/(m K).", "By the fitted force constants, the lowest optical mode at Γ is 59 cm⁻¹, moving the atoms mostly along a, with 72% of its kinetic energy on Se (40% on Se3 and 18% on Se1) and 23% on Ga; and the lowest mode of the waves that double the cell, at the zone-boundary point q = (1, 0, 0) ≡ (0, 1, 0), is 42 cm⁻¹, with 63% of its kinetic energy on Se (31% on Se2 and 18% on Se3) and 32% on Ga. A mode can be low because its atoms are heavy, so these shares needn't show which atom is held most loosely.", "A separate calculation of its harmonic spectrum, by frozen waves, found no imaginary mode at its own wavevectors."]}, "run_times": {"this_property": ["Drawing of randomly displaced supercells: 1 s on 4 vCPUs (AMD EPYC).", "r²SCAN+rVV10 single point, 144 runs: from 7 s (30 atoms, 12 k-points) to 34 s (50 atoms, 12 k-points) on 16 vCPUs, summing to 33 min.", "r²SCAN+rVV10 single point, 2 runs (30 atoms, 2×2×2 k-mesh): 22 to 23 s each on 4 vCPUs (AMD EPYC).", "r²SCAN DFPT permittivity and Born charges with their ground state (10 atoms, 4×4×4 k-mesh, further k-points of its own for the field's response): 48 s on 16 vCPUs (AMD EPYC).", "phono3py and FourPhonon, phonon Boltzmann transport with three-phonon scattering and randomly sampled four-phonon processes, after a fit of force constants to given forces (10 atoms, 810 three-phonon q-points): 5.3 min on 16 vCPUs (AMD EPYC).", "Together these used 11 vCPU-hours."]}}